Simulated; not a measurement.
{"formula": "SrMnN2", "space_group": "P2_1/c", "property": "effective masses", "method": {"name": "r²SCAN without spin–orbit coupling or phonons, as the bare bands' conductivity masses, averaged over each edge's carriers at 300 K", "program": "The DFT code and BoltzTraP2 26.3.1", "known_error": "We have no test on magnets, whose masses depend strongly on the functional."}, "notes": ["A carrier's mass is the harmonic mean over directions.", "The distance to the next band is the least at one k-point, among the states within 0.1 eV of the edge.", "The moments are held in their order, which a real crystal may have lost at 300 K. Another order, even of nearly the same energy, can halve or double a heavy mass.", "Values are capped at 50 mₑ. A heavier mass is only rough, and the interpolation's noise can make it far too light.", "Coordinates of k are in the reciprocal axes of the conventional cell.", "The remaining notes are on the crystal's structure and ground state.", "r²SCAN can choose the wrong magnetic order, or give one to a crystal that really has none."], "caution": "Some of these results are doubtful; see the notes after them.", "structure": {"cell": {"a": 6.028, "b": 7.492, "c": 5.522, "beta": 112.24}, "sites": [["Sr", "4e", 0.1597, 0.081, 0.3262], ["Mn", "4e", 0.3835, 0.6407, 0.4317], ["N", "4e", 0.2875, 0.0915, 0.9218], ["N", "4e", 0.2475, 0.712, 0.0885]], "relaxed_in": "r²SCAN", "starting_structure": "a calculated one from the Materials Project"}, "values": {"electron_mass_mₑ": 1.4, "electron_masses_by_direction_mₑ": {"along c": 0.88, "along b": 1.0, "normal to the bc plane": "over 50"}, "electron_density_of_states_mass_mₑ": 3.0, "effective_density_of_conduction_states_at_300_K_per_cm3": 1.3e+20, "conduction_bottom_at": "near k = (0.34, 0, −0.01)", "distance_to_the_next_conduction_band_of_its_spin_eV": 0.22, "hole_mass_mₑ": 1.5, "hole_masses_by_direction_mₑ": {"at 8° from c": 0.57, "at 8° from the normal to the bc plane": 4.8, "along b": 22}, "hole_density_of_states_mass_mₑ": 6.1, "effective_density_of_valence_states_at_300_K_per_cm3": 3.8e+20, "valence_top_at": "near k = (0.44, 0.5, −0.4)", "distance_to_the_next_valence_band_of_its_spin_eV": 0.0}, "ground_state": {"method": "r²SCAN", "program": "dft", "energy_above_hull_meV_per_atom": 31, "magnetic_order": "antiferromagnetic"}, "notes_on_the_results": {"notes": ["Electrons, whose edge lies at a point near k = (0.34, 0, −0.01): 0.88 mₑ along c, 1.04 along b and 51 normal to the bc plane, with a harmonic mean of 1.42. Their density-of-states mass, with all bands and valleys, is 2.98 mₑ. At the edge's own wavevector, the next band of its spin lies 0.31 eV higher. Among the states within 0.1 eV of the edge, that vertical distance falls to about 0.22 eV.", "HSE06 puts the conduction bottom at zone-boundary point k = (0.5, 0, 0), so the electrons' masses may differ from these.", "The gap of these bands, 0.21 eV, is well under HSE06's, 1.08, but HSE06 can overstate the gaps of such compounds, so either may be the nearer.", "The real crystal may be a metal, without these band edges.", "The remaining notes are on the crystal's structure and ground state.", "Calculated moments can open a gap as narrow as this crystal's in one that is really a metal, as r²SCAN's do in TaSe₂, though a real gap may also be wider."]}, "run_times": {"this_property": ["r²SCAN single point with band energies, 6 runs (16 atoms, 384 k-points, spin-polarised): from 41 s (bands at 2 k-points) to 1.7 min (bands at 282 k-points) on 16 vCPUs (AMD EPYC), summing to 7.5 min.", "BoltzTraP2, band interpolation and Boltzmann transport (16 atoms, 8 bands, 585 irreducible k-points): 6 s on 4 vCPUs (AMD EPYC).", "Together these used 2.0 vCPU-hours."]}}